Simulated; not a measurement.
{"formula": "ScTa4Mn5", "space_group": "P4/mmm", "property": "electric field gradients and quadrupole couplings", "method": {"name": "r²SCAN", "program": "dft", "known_error": "In our tests on 74 crystals, none a known magnet or with a U, 83 quadrupole couplings lay typically 10% from the measured ones, but small ones can be far off, and in four salts with nearly degenerate d orbitals Fe's Mössbauer splittings were mostly 1.6 to 3 times too large."}, "notes": ["The gradients are for atoms at rest. Vzz is the tensor's principal value of largest size. A coupling is the size of eQVzz/h, for the isotope's tabulated quadrupole moment Q (Stone, IAEA, INDC(NDS)-0833, 2021). A site's number counts its element's sites in the structure's order.", "Spin–orbit coupling is left out, which can move the gradients at and beside Ta. In our tests it moved some heavy elements' by next to nothing, and Bi's in Bi₂Se₃ by over half.", "The gradients are those of the magnetic state, whose order, uneven filling of the orbitals or slight distortion can give a site a gradient or an asymmetry that the structure's symmetry forbids. Where it makes a site's atoms differ, the largest is given. An NQR line leaves out the hyperfine field of that order, which would split it.", "The remaining notes are on the crystal's structure and ground state.", "r²SCAN can give a metal moments that are too large, or that the real one lacks, and can choose the wrong order.", "r²SCAN's large moments on Mn made several metals' volumes over 5% too large in our tests."], "values": {"sites": {"Sc": {"Vzz_1e21_V_per_m2": -1.55, "asymmetry": 0.0, "Vzz_axis": "along c", "isotope": "45Sc", "quadrupole_coupling_size_MHz": 8.27, "highest_NQR_line_MHz": 1.77}, "Ta1": {"Vzz_1e21_V_per_m2": 7.34, "asymmetry": 0.0, "isotope": "181Ta", "quadrupole_coupling_size_MHz": 563, "highest_NQR_line_MHz": 121}, "Ta2": {"Vzz_1e21_V_per_m2": -0.78, "asymmetry": 0.0, "isotope": "181Ta", "quadrupole_coupling_size_MHz": 60.2, "highest_NQR_line_MHz": 12.9}, "Mn1": {"Vzz_1e21_V_per_m2": -0.36, "asymmetry": 0.0, "isotope": "55Mn", "quadrupole_coupling_size_MHz": 2.85, "highest_NQR_line_MHz": 0.855}, "Mn2": {"Vzz_1e21_V_per_m2": -0.39, "asymmetry": 0.0, "isotope": "55Mn", "quadrupole_coupling_size_MHz": 3.07, "highest_NQR_line_MHz": 0.922}, "Mn3": {"Vzz_1e21_V_per_m2": -0.76, "asymmetry": 0.0, "isotope": "55Mn", "quadrupole_coupling_size_MHz": 6.09, "highest_NQR_line_MHz": 1.83}}}, "structure": {"cell": {"a": 3.056, "c": 16.392}, "sites": [["Sc", "1a", 0, 0, 0], ["Ta", "2g", 0, 0, 0.2221], ["Ta", "2g", 0, 0, 0.4076], ["Mn", "1d", 0.5, 0.5, 0.5], ["Mn", "2h", 0.5, 0.5, 0.1223], ["Mn", "2h", 0.5, 0.5, 0.3139]], "relaxed_in": "r²SCAN", "starting_structure": "a calculated one from the Alexandria database"}, "ground_state": {"method": "r²SCAN", "program": "dft", "energy_above_hull_meV_per_atom": 75, "magnetic_order": "ferromagnetic"}, "notes_on_the_results": {"notes": ["At Ta1, Ta2, Mn1, Mn2 and Mn3, a coarser mesh of k-points may change the gradient by up to a quarter, or by 0.04 × 10²¹ V/m² where it is small."]}, "run_times": {"this_property": ["r²SCAN single point with electric field gradients, 2 runs (10 atoms, spin-polarised): 53 s (1,350 k-points) and 1.7 min (2,646 k-points) on 16 vCPUs (AMD EPYC)."]}}